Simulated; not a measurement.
{"formula": "WNiPt", "space_group": "Imm2", "property": "Bader charges", "method": {"name": "r²SCAN, with Bader's analysis of the density", "program": "our DFT code", "known_error": "In our tests on over 100 crystals, our DFT code's and VASP's mean charges of an element differed by 0.01 e in the median, and by about 0.3 e at most, in perchlorates, where our DFT code's match a calculation with all the electrons."}, "notes": ["A Bader charge is not an oxidation state: in a salt it's usually smaller, and in an alloy it also counts how the atoms share the space.", "Our own script averages the atoms' charges, and gives any maximum of the density on a bond between two like atoms of a non-metal or metalloid to those atoms.", "Electrons between the atoms, as in an electride, count as an atom's unless the density has a maximum there.", "The values leave out spin–orbit coupling."], "values": {"mean_charges_e": {"W": 0.96, "Ni": -0.09, "Pt": -0.86}, "mean_basin_volumes_Å3": {"W": 13.4, "Ni": 11.0, "Pt": 16.9}}, "structure": {"cell": {"a": 2.724, "b": 3.771, "c": 8.023}, "sites": [["W", "2a", 0, 0, 0], ["Ni", "2a", 0, 0, 0.3423], ["Pt", "2a", 0, 0, 0.673]], "relaxed_in": "r²SCAN", "starting_structure": "a calculated one from the Alexandria database"}, "ground_state": {"method": "r²SCAN", "program": "our DFT code", "energy_above_hull_meV_per_atom": 8, "magnetic_order": "none"}, "run_times": {"this_property": ["Our DFT code, r²SCAN single point with Bader charges (3 atoms, 5,488 k-points): 36 s on 4 vCPUs (AMD EPYC)."]}}